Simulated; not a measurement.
{"formula": "CsCdFe2Cl8", "space_group": "P-1", "property": "relaxed structure and formation energy", "method": {"name": "r²SCAN+U+rVV10 (U = 2.5 eV on Fe)", "program": "dft", "known_error": "On oxides and halides with a U in our tests, it missed measured formation enthalpies by 0.03 eV per atom and volumes by 2% on average. Its competing phases and elements may have used any of our builds. Put on one zero, their energies agreed within 0.13 meV per atom in nine of ten, but about one magnetic run in fifty ended in another state."}, "notes": ["A learned potential took the relaxation's first steps, and DFT finished it. No distortion of lower symmetry was looked for, except any that an order of spins or orbitals brings, so the crystal may be unstable against one.", "The hull is built from a list of measured and predicted phases of these elements, in the same method. Most of those were relaxed by a learned potential and then loosely by DFT, which in a few left the potential's cell as it was.", "The energies of the metals with a U, and of O₂, F₂ and Cl₂, each have a shift that is fitted to measured formation enthalpies.", "A label such as Cs1 counts that element's sites, in the structure's order.", "The formation energy is relative to bcc Cs, hcp Cd, Fe's fitted energy and Cl₂'s fitted energy.", "Our list of phases has no other structure of this formula, so none was compared.", "In our tests on five chlorides and bromides, the gap in r²SCAN with a U was up to 1.5 eV too narrow.", "r²SCAN+U+rVV10 can choose the wrong magnetic order, or give one to a crystal that really has none.", "With a U, an order of the d orbitals can distort a crystal far more than it really does."], "caution": "Some of these results are doubtful; see the notes after them.", "structure": {"cell": {"a": 6.412, "b": 9.812, "c": 11.02, "alpha": 112.08, "beta": 90.22, "gamma": 90.49}, "sites": [["Cs", "1a", 0, 0, 0], ["Cs", "1f", 0.5, 0, 0.5], ["Cd", "1e", 0.5, 0.5, 0], ["Cd", "1g", 0, 0.5, 0.5], ["Fe", "2i", 0.0003, 0.257, 0.7555], ["Fe", "2i", 0.4954, 0.2551, 0.2519], ["Cl", "2i", 0.0062, 0.0085, 0.6738], ["Cl", "2i", 0.1657, 0.659, 0.3935], ["Cl", "2i", 0.1697, 0.661, 0.0447], ["Cl", "2i", 0.1753, 0.6673, 0.7312], ["Cl", "2i", 0.3133, 0.3264, 0.115], ["Cl", "2i", 0.3434, 0.3284, 0.4466], ["Cl", "2i", 0.3519, 0.3328, 0.7748], ["Cl", "2i", 0.4971, 0.0149, 0.1699]], "relaxed_in": "r²SCAN+U+rVV10 (U = 2.5 eV on Fe)", "before_relaxation": {"source": "a calculated one from the Alexandria database", "space_group": "R-3", "cell": {"a": 6.531, "c": 29.28}, "sites": [["Cs", "3a", 0, 0, 0], ["Cd", "3b", 0, 0, 0.5], ["Fe", "6c", 0, 0, 0.2433], ["Cl", "6c", 0, 0, 0.3189], ["Cl", "18f", 0.001, 0.3372, 0.8871]]}}, "values": {"formation_energy_eV_per_atom": -1.362, "energy_above_hull_meV_per_atom": 58, "band_gap_eV": 0.71, "gap_is_direct": false, "least_direct_gap_eV": 0.76, "density_g_per_cm3": 3.31, "volume_Å3_per_atom": 26.77, "magnetic_order": "ferromagnetic", "kind_of_order_is_decided_in_this_method": false, "net_moment_μB_per_formula_unit": 9.0, "dimensions_of_bonding": 3, "is_polar": false, "nearest_neighbours_Å": {"Fe–Cl": 2.18, "Cd–Cl": 2.51, "Cs–Cl": 3.57}, "neighbours": {"Cs1": "12 Cl at 3.57 to 3.71 Å [CsCl₁₂ cuboctahedron]", "Cs2": "12 Cl at 3.64 to 3.75 Å [CsCl₁₂ cuboctahedron]", "Cd1 and Cd2": "6 Cl at 2.51 to 2.75 Å [CdCl₆ octahedron]", "Fe1": "4 Cl (1 at 2.26, 1 at 2.32 and 2 at 2.35 Å) [FeCl₄ tetrahedron, angles 105 to 113°]", "Fe2": "4 Cl (1 at 2.18 and 3 at 2.22 Å) [FeCl₄ tetrahedron]", "Cl1 and Cl8": "1 Fe at 2.18 to 2.26 Å and 3 Cs at 3.63 to 3.75 Å", "Cl2, Cl3, Cl4, Cl5, Cl6 and Cl7": "1 Fe at 2.22 to 2.35 Å, 1 Cd at 2.51 to 2.75 Å (Fe–Cl–Cd 120 to 125°) and 1 Cs at 3.57 to 3.75 Å"}, "lowest_mixture_of_other_formulas": [{"formula": "Cs3Fe2Cl9", "space_group": "P6_3/mmc", "share_of_atoms": 0.389, "formation_energy_eV_per_atom": -1.696, "structure_is_from": "the Materials Project"}, {"formula": "CdCl2", "space_group": "R-3m", "share_of_atoms": 0.25, "formation_energy_eV_per_atom": -1.354, "structure_is_from": "the Materials Project"}, {"formula": "FeCl2", "space_group": "C2/m", "share_of_atoms": 0.25, "formation_energy_eV_per_atom": -1.217, "structure_is_from": "the Materials Project"}, {"formula": "FeCl3", "space_group": "R-3", "share_of_atoms": 0.111, "formation_energy_eV_per_atom": -1.054, "structure_is_from": "the Materials Project"}], "energy_above_that_mixture_meV_per_atom": 58}, "notes_on_the_results": {"notes": ["The crystal's relaxation began in space group R-3 with 12 atoms in the primitive cell, and didn't keep that symmetry.", "Through its 6 Cl, each Cd shares corners with 6 Fe. Through its 4 Cl, each Fe shares corners with 3 Cd. That count leaves out Cs.", "The magnetic order is undecided, since the lowest states are too close to rank with confidence.", "The gap depends on the order: in r²SCAN+U+rVV10 and on the same k-points, another state, with opposed spins and no net moment, has a gap that is 0.10 eV wider.", "Occupations of the d shells' natural orbitals, out of 1 for each spin, with U = 2.5 eV on Fe: Fe1, majority 1.00 × 3, 0.99 × 2 and minority 0.98, 0.11, 0.09, 0.07, 0.05; Fe2, majority 1.00 × 4, 0.99 and minority 0.25, 0.24, 0.23, 0.13 × 2.", "The electrons with a U may settle in several states, and this is the lowest that a search found in this cell. The orbitals with a U have less symmetry than the starting structure, and the atoms were free to follow.", "The band gap is indirect, from Γ to the zone-boundary point k = (0.5, −0.5, 0.5). Both edges of the gap belong to the minority spin. The least direct gap within one spin lies at the zone-boundary point k = (0.5, 0, 0). Here k is in the reciprocal axes of the conventional cell."]}, "run_times": {"relaxation_and_ground_state": ["The learned potential PET-OMat, first guess at the structure, which DFT may not use (12 atoms): 7 s on 4 vCPUs (Intel Xeon).", "r²SCAN+U+rVV10 single point, 3 runs (12 atoms, 32 k-points, spin-polarised): 63 s to 26 min each on 4 vCPUs (Intel Xeon), summing to 52 min.", "r²SCAN+U+rVV10 single point, 2 runs (spin-polarised, light settings): 4.8 min (48 atoms, 3×3×3 k-mesh) and 11 min (12 atoms, 81 k-points) on 16 vCPUs (Intel Xeon).", "r²SCAN+U+rVV10 search for the lowest filling of the orbitals, 2 runs (12 atoms, spin-polarised, light settings): 7.6 min (12 k-points) and 12 min (16 k-points) on 4 vCPUs (Intel Xeon).", "r²SCAN+U+rVV10 search for the lowest filling of the orbitals (48 atoms, 4 k-points, spin-polarised, light settings): 2.2 min on 16 vCPUs (Intel Xeon).", "r²SCAN+U+rVV10 single point (12 atoms, 32 k-points, spin-polarised): 25 s on 4 vCPUs (Intel Xeon).", "r²SCAN+U+rVV10 single point, 38 runs: from 11 s (12 atoms, 108 k-points, spin-polarised, light settings) to 6.2 min (48 atoms, 3×3×3 k-mesh, spin-polarised, light settings) on 16 vCPUs, summing to 30 min.", "r²SCAN+U+rVV10 relaxation, 8 runs (spin-polarised): from 49 s (12 atoms, 108 k-points, 7 steps) to 9.2 min (48 atoms, 3×3×3 k-mesh, 11 steps) on 16 vCPUs (Intel Xeon), summing to 29 min.", "r²SCAN+U+rVV10 single point with band energies, 2 runs (24 atoms, 60 k-points, spin-polarised): 55 s (bands at 44 k-points) and 78 s (bands at 148 k-points) on 16 vCPUs (Intel Xeon).", "Together these used 26 vCPU-hours."]}}